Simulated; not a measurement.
{"film": "amorphous In–Ga–Zn oxide (In:Ga:Zn = 3:2:1)", "defect": "one N in place of an O", "series": "N atoms in place of O in amorphous In–Ga–Zn oxide (In:Ga:Zn = 3:2:1), from site to site", "method": "Plane-wave PAW DFT in our DFT code, at the one k-point (¼, ¼, ¼) and at the film's own fixed lattice. r²SCAN found the structures, with the middle of a smooth cutoff at 330 eV in the searches and then at 540 eV. HSE06, DD-PBE0 and HISS are single points at those structures, at 510 eV. DD-PBE0 has 1/ε∞ = 0.267 of exact exchange, by the film's calculated ε∞, and HISS is a double range-separated hybrid. An even number of electrons was relaxed without spin, and then tested for a lower magnetic state in r²SCAN, but not in the hybrids. \"HSE06, relaxed\" is no single point, but has each structure converged again in HSE06. At each charge DFT relaxed starting structures about the site. Where a first round of those gave a form of the wanted sort, with an even number of electrons, a learned potential proposed more. The lowest form of that sort was taken, which needn't be the lowest in the cell. Where hops were searched, it then settled, step by step, into any lower minimum that it reaches with its charge kept, either over less than 0.2 eV or, if that minimum is no hop away, by a way no higher than its lowest hop. The film wasn't annealed about it. At −1 it's the ion N³⁻ at the chosen O's site, or within 2.5 Å of it. At 0 that N has one hole, and at +1 it's bonded to a neighbouring O, wherever the two then lie. A lone N with two holes, or one that is bonded to several O, wasn't searched. A single hole counts as trapped if two atoms have at least 0.45 of its spin in r²SCAN, by Hirshfeld's moments. r²SCAN tends to spread a hole, and to distort the film too little about it. It may find none where a hybrid would, and the hybrids' single points may bind one too weakly. That, or a missed form, would make the correlation energy U too low. A formation energy has the Fermi level at the same method's conduction edge, counts N from ½N₂ and O from ½O₂ at rest, and has Kumagai and Oba's correction for a charge's images. A level (q/q′) is the Fermi level at which those charges' lowest forms tie. Unless they say otherwise, levels are counted from the same method's conduction edge in the perfect cell, with its atoms at rest, so a positive one is in the band. The valence edge is that cell's highest filled level, and a level under it means that the holes would rather be in the band. Two charges' forms may lie at different places, and what is calculated from both then includes the energy of that move. The edges are from a 2×2×2 mesh through Γ. Electrons that spread over more than a quarter of the atoms are the band's, and give no value. Atoms' charges and spins, lengths and harmonic wavenumbers are r²SCAN's, the last with all but the defect's own atoms held. A free energy adds the ideal gases, those atoms' modes and an O₂'s spin states, less the chosen O's three modes for each O of the film that those atoms include or replace, and no other change in the film's vibrations or edges. To see whether the glass itself had relaxed, each of r²SCAN's forms was undone and relaxed, which can miss a gain. A form one hop away wasn't, and may include one. It's the end of a hop that was recorded, and others may end lower. In, Ga and Zn count as bonded to O, F or N within 2.65, 2.35 and 2.5 Å, and to Cl within 0.35 more. Two anions are bonded within 2.1 Å, or 2.3 with Cl. A metal's count of O leaves out an added O₂. Its bond to O is broken or made if it passes that length by 0.15 Å on both sides. Coordinates are in Å from the middle of the defect's anions, or from the O that has most of a lone hole, as are a form's distances to the chosen site and to other forms. The film's change leaves out any atom that is added or taken out, with its bonds.", "film's_making": "The film is modelled by 8 cubic, periodic and stoichiometric cells of 174 atoms, with no surface and no hydrogen of their own. A learned potential cooled each from a melt, at 10 K/ps from 1,900 to 700 K, at no pressure. r²SCAN relaxed the cells to zero pressure, though a cube keeps a shear stress of about 1 GPa, and aged them: it put a vacancy (neutral, and +2) or a proton at each O, or a hydride beside each metal atom, relaxed, undid that and relaxed again, and kept any form that was over 0.04 eV lower with no O–O or metal–metal bond. A wider search can still find lower ones. A sputtered or ALD film isn't made so, and its structure may differ.", "known_errors": "At 30 sites of ten such defects in three compositions, r²SCAN's search was repeated with up to twice the starts and other random shakes. Of their 55 forms, 51 kept their energy within 0.05 eV. The other four differed by 0.3 to 0.5 eV (20 to 35% of r²SCAN's mean gap), two each way, so a search can miss a lower form. In cells four times as large, relaxed again in r²SCAN at the lower cutoff and with no new search, 55 formation energies moved by 0.13 eV, and 39 levels by 0.12 (root mean squares; both about 9% of that gap). Those of charged added O, of two holes and of two trapped electrons moved by up to 0.5. At the same structures, 16 r²SCAN levels differed in VASP by 0.04 eV, and 47 formation energies by 0.08 (root mean squares; 3 and 6% of that gap). From each method's conduction edge, 27 two-electron levels of added O, and of N, F or Cl in an O's place, lay on average 0.60 eV higher in r²SCAN than in the RPA with G₀W₀'s edge, and 0.42 higher in HSE06 (20 and 14% of G₀W₀'s gap). DD-PBE0's and HISS's differed from the RPA's by 2 and 4% of it (root mean squares).", "lab_check": "No energy or level of this defect in an amorphous film was compared with a measurement, so those and their trends with composition are unchecked. In crystals, the enthalpies of making Zn₃N₂, GaN and InN from their metals' oxides and N₂, with O₂ given off, were compared with measured ones, at 298 K and with r²SCAN's harmonic modes. HSE06's were 8% too low (0.39 eV for each N; a root mean square), which misses our bar of 0.2 eV, DD-PBE0's 8%, r²SCAN's 6% and HISS's 3%. HSE06's changes between metals were off by 22% of the measured changes, within our bar of 50%. In crystalline ZnO, the (0/−1) level's depth under the conduction edge was compared with a measured optical threshold. HSE06's was 45% too shallow (0.95 eV), which misses our bar of 0.3 eV, r²SCAN's 72%, DD-PBE0's 30% and HISS's 27%, though a threshold can overstate a level's depth. There HSE06 puts most of the neutral form's hole on N, as is observed. The level's change between oxides is unchecked. HSE06's gap of amorphous InGaZnO₄ is 21% under measured ones, and DD-PBE0's and HISS's are 8 to 9% over.", "cell": {"atoms": "In36 Ga24 Zn12 O102", "side_Å": 12.99, "film's_density_g/cm³": 6.15}, "site": "cell 3, site 118 (In2Ga2), an O that was chosen at random, apart from its cell's others", "that_O_in_the_perfect_film": {"its_metals_(and_how_many_O_each_has)": "Ga at 1.85 Å (4 O), Ga at 1.97 Å (5 O), In at 2.25 Å (6 O), In at 2.63 Å (6 O)", "Bader_charge_e": -1.32, "electron's_potential_energy_over_the_mean_at_O_eV": -0.63, "atoms_within_3.5_Å_of_it_xyz": "O 0.00 0.00 0.00; Ga 1.27 -1.17 -0.68; Ga -1.19 0.85 -1.32; In 0.94 0.94 1.82; In -1.98 -0.66 1.61; O -1.05 1.15 2.36; O -2.82 0.24 -0.09; O 1.21 -2.67 0.38; O -1.51 2.54 -0.67; O 1.02 -1.51 -2.44; O 2.04 2.31 -0.12; O 0.19 1.72 -2.56; O 2.93 -0.33 -0.95; O -1.84 -0.17 -2.73; O 1.33 -0.83 2.98; O -1.97 -2.72 0.94"}, "cell's_gap_eV": {"r²SCAN": 1.45, "HSE06": 2.5, "DD-PBE0": 3.36, "HISS": 3.44, "HSE06, relaxed": 2.59}, "calculated_static_permittivity_in_the_correction": 14.0, "charges": [{"charge": "+1", "starting_structures": "33, of which 2 shared their charge with a band, or had no bond to hold it", "it_is": "N bonded to an O", "bonds": ["O–N at 1.556 Å"], "its_anions": [{"atom": "O", "its_metals_(and_how_many_O_each_has)": "Ga at 1.90 Å (4 O), Ga at 1.98 Å (4 O), In at 2.64 Å (5 O)", "Bader_charge_e": -0.92}, {"atom": "N", "its_metals_(and_how_many_O_each_has)": "Ga at 1.95 Å (3 O), Ga at 2.09 Å (4 O), In at 2.23 Å (5 O)", "Bader_charge_e": -0.9}], "from_the_chosen_site_Å": 1.57, "film's_change": {"furthest_move": "Zn by 1.05 Å", "move_over_0.5_Å": "1 Zn and 1 O", "bonds_broken": "1 Zn–O", "bonds_made": "2 Zn–O"}, "atoms_within_3.5_Å_xyz": "O 0.51 0.58 -0.10; N -0.51 -0.58 0.10; Ga 0.36 -2.23 -0.46; In -0.19 -0.27 2.29; Ga 0.68 1.27 -1.86; Ga 2.34 -0.04 0.33; Ga -2.16 -0.18 -1.11; O 2.06 -1.51 -0.72; O -0.96 0.70 -2.46; O 2.08 -0.45 2.08; O -2.61 1.47 -0.46; O 0.38 1.67 2.83; O -0.01 -2.58 -2.19; O 1.88 0.36 -2.84; O -2.21 -0.09 2.65", "its_own_atoms'_wavenumbers_cm⁻¹": [731, 611, 578, 498, 378, 317], "formation_energy_eV": {"r²SCAN": 5.79, "HSE06": 5.85, "DD-PBE0": 6.24, "HISS": 6.46, "HSE06, relaxed": 5.88}, "of_which_the_images'_correction_in_r²SCAN_eV": 0.09, "to_add_for_a_free_energy_eV": {"against": "1 bar of N₂ and 0.2 bar of O₂", "100 °C": -0.03}}, {"charge": "0", "starting_structures": "8, of which 1 shared their charge with a band, or had no bond to hold it and 1 trapped their charge on other atoms", "its_anions": [{"atom": "N", "its_metals_(and_how_many_O_each_has)": "Ga at 1.89 Å (3 O), Ga at 1.98 Å (4 O), In at 2.23 Å (4 O)", "Bader_charge_e": -1.18, "spin": 0.77}], "atoms_with_at_least_0.1_of_the_hole's_spin": [{"atom": "N", "its_metals_(and_how_many_O_each_has)": "Ga at 1.89 Å (3 O), Ga at 1.98 Å (4 O), In at 2.23 Å (4 O)", "Bader_charge_e": -1.18, "spin": 0.77, "is_the_defect's_own_atom": true}], "from_the_chosen_site_Å": 0.2, "film's_change": {"furthest_move": "In by 0.13 Å"}, "atoms_within_3.5_Å_xyz": "N 0.00 0.00 0.00; Ga 1.20 -1.32 -0.63; Ga -1.33 0.74 -1.26; In 0.78 0.78 1.94; O 1.93 2.18 -0.09; O -1.23 0.98 2.48; In -2.22 -0.79 1.76; O -2.95 0.11 0.01; O 0.06 1.64 -2.51; O 2.85 -0.48 -0.92; O -1.70 2.44 -0.65; O 1.10 -2.80 0.45; O 0.95 -1.75 -2.39; O -1.97 -0.30 -2.66; O 1.20 -0.97 3.09; Ga 1.68 2.36 -1.89; Ga 3.33 0.97 0.10", "formation_energy_eV": {"r²SCAN": 4.55, "HSE06": 4.58, "DD-PBE0": 4.58, "HISS": 4.61, "HSE06, relaxed": 4.59}}, {"charge": "−1", "starting_structures": "34", "it_is": "a nitride ion", "its_anions": [{"atom": "N", "its_metals_(and_how_many_O_each_has)": "Ga at 1.86 Å (3 O), Ga at 1.95 Å (4 O), In at 2.16 Å (4 O), In at 2.28 Å (5 O)", "Bader_charge_e": -1.58}], "from_the_chosen_site_Å": 0.18, "film's_change": {"furthest_move": "O by 0.99 Å", "move_over_0.5_Å": "2 O", "bonds_broken": "3 In–O", "bonds_made": "1 In–O and 1 Ga–O"}, "atoms_within_3.5_Å_xyz": "N 0.00 0.00 0.00; Ga 1.33 -1.11 -0.69; Ga -1.08 0.90 -1.35; In 0.92 1.13 1.59; In -1.71 -0.65 1.36; O -2.80 0.30 -0.21; O -0.96 1.21 2.44; O 1.32 -2.68 0.28; O -1.44 2.61 -0.75; O 1.20 -1.55 -2.49; O 2.22 2.27 -0.11; O 3.03 -0.29 -0.99; O 0.34 1.84 -2.62; O 1.64 -0.57 2.78; O -1.67 -0.06 -2.84; O -1.94 -2.76 0.78; Zn -0.70 -1.75 -2.94", "its_own_atoms'_wavenumbers_cm⁻¹": [716, 583, 429], "formation_energy_eV": {"r²SCAN": 3.51, "HSE06": 3.29, "DD-PBE0": 2.95, "HISS": 3.12, "HSE06, relaxed": 3.24}, "of_which_the_images'_correction_in_r²SCAN_eV": 0.08, "to_add_for_a_free_energy_eV": {"against": "1 bar of N₂ and 0.2 bar of O₂"}}], "between_the_charges'_forms_in_r²SCAN_Å": {"+1 and 0": 1.4, "+1 and −1": 1.7, "0 and −1": 0.4}, "levels_from_the_conduction_edge_eV": {"(+1/−1)": {"r²SCAN": -1.14, "HSE06": -1.28, "DD-PBE0": -1.64, "HISS": -1.67, "HSE06, relaxed": -1.32}, "(+1/0)": {"r²SCAN": -1.24, "HSE06": -1.27, "DD-PBE0": -1.65, "HISS": -1.84, "HSE06, relaxed": -1.3}, "(0/−1)": {"r²SCAN": -1.04, "HSE06": -1.29, "DD-PBE0": -1.63, "HISS": -1.5, "HSE06, relaxed": -1.35}}, "those_levels_over_the_valence_edge_eV": {"(+1/−1)": {"r²SCAN": 0.31, "HSE06": 1.22, "DD-PBE0": 1.71, "HISS": 1.77, "HSE06, relaxed": 1.27}, "(+1/0)": {"r²SCAN": 0.21, "HSE06": 1.23, "DD-PBE0": 1.7, "HISS": 1.59, "HSE06, relaxed": 1.3}, "(0/−1)": {"r²SCAN": 0.41, "HSE06": 1.21, "DD-PBE0": 1.72, "HISS": 1.94, "HSE06, relaxed": 1.25}}, "correlation_energy_U,_the_second_electron's_level_less_the_first's_eV": {"r²SCAN": 0.2, "HSE06": -0.03, "DD-PBE0": 0.02, "HISS": 0.35, "HSE06, relaxed": -0.05}, "stablest_of_these_charges_at_the_conduction_edge,_before_any_hop": {"r²SCAN": "−1", "HSE06": "−1", "DD-PBE0": "−1", "HISS": "−1", "HSE06, relaxed": "−1"}, "those_methods_agree_on_it": true, "formation_energy_of_this_site's_bare_vacancy,_before_any_settling_elsewhere,_by_charge_eV": {"+2": {"r²SCAN": 3.38, "HSE06": 3.43, "DD-PBE0": 4.17, "HISS": 4.32, "HSE06, relaxed": 3.54}, "0": {"r²SCAN": 3.96, "HSE06": 3.66, "DD-PBE0": 3.69, "HISS": 4.0, "HSE06, relaxed": 3.66}}, "energy_of_filling_it_from_½N₂,_with_electrons_at_the_conduction_edge_eV": {"from charge 0 to −1": {"r²SCAN": -0.45, "HSE06": -0.37, "DD-PBE0": -0.74, "HISS": -0.89, "HSE06, relaxed": -0.42}, "from charge +2 to −1": {"r²SCAN": 0.13, "HSE06": -0.13, "DD-PBE0": -1.22, "HISS": -1.2, "HSE06, relaxed": -0.3}}, "notes": ["At charge −1, the film doesn't go back once the defect is undone, but in r²SCAN stays 0.06 eV over where it began."], "note_on_the_runs": "A run of rough relaxations has up to four, with the time of all and the steps of the longest.", "run_times": ["rough r²SCAN relaxations of a search, in our DFT code, 36 runs (174 atoms): 70 to 2,085 s each on 4 vCPUs (AMD EPYC, Intel Xeon).", "relaxations with a learned potential, and not DFT, 2 runs (174 atoms): 6 to 7 s each on one shared H100.", "r²SCAN relaxation and single point, in our DFT code, 5 runs (174 atoms): 190 to 481 s each on 8 vCPUs (AMD EPYC, Intel Xeon).", "single points in HSE06, DD-PBE0, HISS, with the search for lower states, in our DFT code, 3 runs (174 atoms): 43 to 92 s each on one H100.", "HSE06 relaxation and single point, in our DFT code, 3 runs (174 atoms): 26 to 43 s each on one H100.", "r²SCAN force constants by finite differences, in our DFT code, 3 runs (174 atoms): 179 to 524 s each on 8 vCPUs (AMD EPYC).", "the molecule N₂ in each method, with its modes, in our DFT code (2 atoms): 489 s on 8 vCPUs (Intel Xeon).", "the molecule O₂ in each method, in our DFT code (2 atoms): 291 s on 8 vCPUs (AMD EPYC).", "rough r²SCAN relaxations of a search, in our DFT code (174 atoms): 66 s on 8 vCPUs (AMD EPYC).", "single points in HSE06, DD-PBE0, HISS, with the search for lower states, in our DFT code (174 atoms): 47 s on one H200.", "HSE06 relaxation and single point, in our DFT code (174 atoms): 20 s on one H200.", "single points in r²SCAN, HSE06, DD-PBE0, HISS, with the search for lower states, in our DFT code (174 atoms): 126 s on one H200.", "single points in HSE06, with the search for lower states, in our DFT code (174 atoms): 36 s on one H200."]}